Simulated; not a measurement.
{"case": "La in place of Ti at the interface of C54-TiSi₂(010) on Si(001)", "method": "The results below are calculated by density functional theory, and not measured. Each follows the name of its functional. The learned potential PET-MAD relaxed 226 starting structures. From its lowest, undistorted sites and displacements of the best, r²SCAN in our DFT code (PAW, 500 eV, Gaussian smearing of 0.1 eV) relaxed 20 to 0.02 eV/Å on a shifted 3×3 k-mesh, and gave the listed sites' values on 5×5. The slab has a dipole correction. Its two ends are held, at the distance that PET-MAD's relaxation or else the clean cell gave, unless r²SCAN's stress across it was over 0.3 GPa and so reset that. HSE06, also in our DFT code, ran on the whole cell at r²SCAN's structures. Its value is its difference from r²SCAN on 3×3, added to r²SCAN's. Taking that on 2×2 instead moves the energies and shifts that are given by up to 0.03 eV. For 2 of HSE06's sites our DFT code warned that a state with a gap or unpaired electrons might lie lower, which wasn't pursued. Band edges are the bulk crystal's in the same functional, placed in the cell by the potential at its atoms. For the lower density, only each region's lowest site, and any undistorted rival of a distorted one, were relaxed again by r²SCAN in a wider cell, with spin where they had it and values on 3×3. The meshes leave a change of under about 0.03 eV between the densities unresolved. A site has spin only where a moment is given. Nothing has spin–orbit coupling.", "check_against_measurements": "This method failed its check against measurements: r²SCAN missed 14 segregation and partition energies at silicides and germanides by 0.46 eV (root mean square), against 0.28 eV for guessing zero, though nearly all of those rest on one study each and about half weren't at equilibrium. Its shifts at the lowest site missed 22 measured changes in the effective barrier, mostly at unknown densities of dopant, by 0.26 eV, against 0.29 eV for guessing no change, and had the right sign for only 11 of the 15 that were 0.1 eV or more. No measurement tested the segregation energy from the semiconductor's interior, which site is lowest, the barriers themselves, or any value in HSE06 or at the lower density.", "numerical_checks": "In 24 cases at contacts, r²SCAN single points in VASP came within 0.08 eV of our DFT code's for one segregation energy each and any shift, and a finer k-mesh moved those by up to 0.04 eV. A longer search found no lower site for that energy but for a form of Se in Si that only a dense sheet can take. A slab thinner by a fifth moved four dopants' energies at one contact by up to 0.07 eV from the semiconductor's interior and 0.13 eV from the metal's.", "limits": "This is one ordered interface at 0 K, with one dopant atom in each cell. It has no steps, dislocations, vacancies, clusters or second phases, which can dominate a real sample, and nothing tests whether so much of the dopant would dissolve.", "interface": "Calculated figures here are r²SCAN's, unless another method is named. C54-TiSi₂ (space group Fddd, with a = 8.23, b = 4.78 and c = 8.52 Å before straining) is laid with its (010) face on Si(001), and its [1 0 0] direction along the semiconductor's [3 1 0]. The semiconductor has r²SCAN's own lattice, and the contact is strained to fit it, by +4.6% along that direction and +1.0% across it. That leaves it under a mean tension of 5.6 GPa, which a relaxed film lacks. That stress lowers a dopant's energy inside the contact by about 0.17 eV for each 5 Å³ that it adds, and does the opposite for one that shrinks the crystal. This orientation was picked because it fits a small cell, and needn't be the one in which a real film grows. The Si ends in a plane of 5 Si, with 1 bond between those atoms. The next plane has 1 Ti, and the one over it 4 Si and 2 Ti. The bonds from the semiconductor to the contact, up to 1.2 times the sum of the covalent radii, are 18 Si–Ti of 2.52 to 3.15 Å and 6 Si–Si of 2.41 to 2.45 Å. The slab has 29 Å of the semiconductor under 17 Å of the contact. The contact's far face is held on the strained crystal's sites, and is bare. The clean slab is calculated without spin, though r²SCAN would give that face moments of up to 0.5 μB an atom. Hydrogen closes every bond of the semiconductor's far face. The learned potential PET-MAD searched over where each crystal ends and how the two lie, with single atoms of Ti and Si added or removed, and r²SCAN relaxed 10 of its lowest structures. The lowest of those was taken. Short anneals with that potential then found no lower arrangement of the same atoms. The search may have missed a lower structure, and kept only abrupt ones, so any mixing or further reaction of the two crystals is left out. The structure wasn't compared with a measured one.", "definitions": "The segregation energy is that of the cell with La on the lowest site found at the interface, less that with it on the lowest found in one side's interior, both in place of Ti. It is negative where the dopant prefers the interface, which reaches from about 3.4 Å under the boundary to 4.2 Å over it. The boundary is the height at which Si, below, meets C54-TiSi₂. The energies in sites count from that lowest site at the interface. Every cell is neutral and has one dopant, so in an interior too the dopants form a sheet. Its carriers can pass to the other side, 1 to 2 nm away, so that reference isn't a bulk crystal's at a set Fermi level. The shift is the doped cell's barrier for electrons less the clean cell's, from the electrostatic potential at the deep atoms of each side, so that it includes any band bending in the first 1 to 2 nm. The barrier for holes changes by as much the other way. A barrier lies between the Fermi level and a band edge of bulk Si, and is negative where the Fermi level is in that band. La was also tried in place of Si or as an interstitial, with DFT only where the potential put that near the lowest. Sites that replace different atoms are compared at the chemical potentials that the crystals Si and TiSi₂ set.", "warnings": ["In r²SCAN the fit leaves C54-TiSi₂ under a mean tension of 5.6 GPa, which can move a misfitting dopant's energy there by tenths of an eV from a relaxed film's.", "Some of these results are doubtful; see the notes after them."], "dopant_density_in_1e14_per_cm2": 1.35, "segregation_energy_eV": {"from the interior of C54-TiSi₂": {"r2SCAN": -3.24, "HSE06": -3.59}}, "electron_barrier_shift_eV": {"r2SCAN": -0.04, "HSE06": -0.03}, "lowest_site_at_the_interface": {"relaxed_in": "r2SCAN", "place": "the second atomic layer of C54-TiSi₂", "sort": "in place of Ti", "height_over_the_boundary_A": 0.5, "neighbours": "13 Si at 2.82 to 3.58 Å and 3 Ti at 3.32 to 3.90 Å", "replaces_atom": 121, "moved_off_that_site_A": 0.7, "largest_move_of_another_atom_A": 0.6}, "barriers_eV": {"r2SCAN": {"clean": {"for electrons": 0.27, "for holes": 0.51}, "doped": {"for electrons": 0.23, "for holes": 0.55}}, "HSE06": {"clean": {"for electrons": 0.38, "for holes": 0.77}, "doped": {"for electrons": 0.35, "for holes": 0.8}}}, "at_a_lower_density_in_r2SCAN": {"dopant_density_in_1e14_per_cm2": 0.67, "segregation_energy_eV": {"from the interior of C54-TiSi₂": -2.55}, "electron_barrier_shift_eV": -0.04, "neighbours_at_the_interface": "13 Si at 2.79 to 3.71 Å and 3 Ti at 3.28 to 3.99 Å"}, "over_all_sorts_of_site_in_r2SCAN": {"lowest_sort": {"at the interface": "in place of Ti", "inside Si": "in place of Si", "inside C54-TiSi₂": "in place of Ti"}, "segregation_energy_eV": {"from the interior of Si": -3.7, "from the interior of C54-TiSi₂": -3.24}, "electron_barrier_shift_eV": -0.04}, "sites": [{"relaxed_in": "r2SCAN", "place": "the interior of Si", "sort": "in place of Si", "height_over_the_boundary_A": -15.3, "neighbours": "9 Si at 2.83 to 3.62 Å", "replaces_atom": 53, "moved_off_that_site_A": 0.9, "largest_move_of_another_atom_A": 1.1, "counts_as_the_interface": false, "energy_eV": {"r2SCAN": 3.7}, "raises_the_upper_ends_levels_against_the_lowers_by_eV": {"r2SCAN": -0.12}}, {"relaxed_in": "r2SCAN", "place": "the interior of Si", "sort": "in place of Si", "height_over_the_boundary_A": -15.2, "neighbours": "8 Si at 2.84 to 3.50 Å", "replaces_atom": 53, "moved_off_that_site_A": 0.9, "largest_move_of_another_atom_A": 1.1, "counts_as_the_interface": false, "energy_eV": {"r2SCAN": 3.74}, "raises_the_upper_ends_levels_against_the_lowers_by_eV": {"r2SCAN": -0.1}}, {"relaxed_in": "r2SCAN", "place": "the interface", "sort": "in place of Ti", "height_over_the_boundary_A": -0.4, "neighbours": "14 Si at 2.88 to 3.93 Å and 2 Ti at 3.11 to 4.11 Å", "replaces_atom": 151, "moved_off_that_site_A": 1.4, "largest_move_of_another_atom_A": 1.6, "counts_as_the_interface": true, "energy_eV": {"r2SCAN": 0.91}, "electron_barrier_shift_eV": {"r2SCAN": -0.09}}, {"relaxed_in": "r2SCAN", "place": "the interface", "sort": "in place of Ti", "height_over_the_boundary_A": -0.4, "neighbours": "11 Si at 2.90 to 3.29 Å and 1 Ti at 3.04 Å", "replaces_atom": 151, "moved_off_that_site_A": 1.5, "largest_move_of_another_atom_A": 1.7, "counts_as_the_interface": true, "energy_eV": {"r2SCAN": 1.03}, "electron_barrier_shift_eV": {"r2SCAN": -0.05}}, {"relaxed_in": "r2SCAN", "place": "the second atomic layer of C54-TiSi₂", "sort": "in place of Ti", "height_over_the_boundary_A": 0.5, "neighbours": "13 Si at 2.82 to 3.58 Å and 3 Ti at 3.32 to 3.90 Å", "replaces_atom": 121, "moved_off_that_site_A": 0.7, "largest_move_of_another_atom_A": 0.6, "counts_as_the_interface": true, "energy_eV": {"r2SCAN": 0.0, "HSE06": 0.0}, "electron_barrier_shift_eV": {"r2SCAN": -0.04, "HSE06": -0.03}}, {"relaxed_in": "r2SCAN", "place": "the interior of C54-TiSi₂", "sort": "in place of Ti", "height_over_the_boundary_A": 9.0, "neighbours": "13 Si at 2.79 to 4.15 Å and 6 Ti at 3.15 to 4.17 Å", "replaces_atom": 155, "moved_off_that_site_A": 0.6, "largest_move_of_another_atom_A": 0.7, "counts_as_the_interface": false, "energy_eV": {"r2SCAN": 3.32}}, {"relaxed_in": "r2SCAN", "place": "the interior of C54-TiSi₂", "sort": "in place of Ti", "height_over_the_boundary_A": 10.2, "neighbours": "12 Si at 2.80 to 3.84 Å and 5 Ti at 3.20 to 4.14 Å", "replaces_atom": 156, "moved_off_that_site_A": 0.7, "largest_move_of_another_atom_A": 0.7, "counts_as_the_interface": false, "energy_eV": {"r2SCAN": 3.24, "HSE06": 3.59}}], "change_in_an_electrons_potential_energy": {"about": "In r²SCAN, with the dopant on that lowest site: the median over the other atoms in slices of 4 Å, against the deep atoms of Si.", "height_over_the_boundary_A": [-29, -26, -22, -18, -14, -10, -6, -2, 2, 6, 10, 14, 17], "eV": [0.0, 0.0, 0.0, 0.0, 0.0, 0.0, -0.01, 0.07, 0.09, 0.05, 0.04, 0.04, 0.04]}, "structures": {"about": "Cartesian positions in Å, both relaxed in r²SCAN. The doped one has the lowest site at the interface, and began from PET-MAD's relaxed structure. Atoms count from 1.", "cell": [[3.8496, 7.6993, 0.0], [-7.6993, 3.8496, 0.0], [0.0, 0.0, 59.586]], "boundary_z": 36.43, "held_atoms": [1, 2, 9, 10, 17, 18, 25, 26, 33, 34, 41, 42, 43, 44, 45, 46, 47, 48, 49, 50, 173, 174, 175, 176, 177, 178, 200, 201, 202, 203, 204, 205], "clean": ["Si -3.531 3.839 7.873", "Si -3.879 5.763 9.159", "Si -1.948 1.913 10.519", "Si -1.911 3.838 11.879", "Si -3.836 11.537 13.239", "Si 0.011 1.913 14.600", "Si -1.914 9.612 15.961", "Si -5.763 3.837 17.322", "Si -3.531 7.689 7.875", "Si -3.879 9.614 9.160", "Si -1.949 5.763 10.519", "Si -1.911 7.688 11.878", "Si 0.014 3.838 13.239", "Si 0.011 5.762 14.600", "Si -5.763 5.762 15.961", "Si -5.763 7.687 17.322", "Si -7.380 3.839 7.875", "Si -0.028 1.913 9.161", "Si -1.948 9.613 10.519", "Si -5.760 3.838 11.879", "Si 0.014 7.687 13.239", "Si 0.011 9.612 14.600", "Si 1.936 5.762 15.961", "Si 1.936 7.686 17.322", "Si 0.321 3.838 7.875", "Si -0.029 5.763 9.159", "Si -5.798 5.763 10.520", "Si -5.761 7.688 11.879", "Si -3.836 3.838 13.240", "Si -3.839 5.763 14.600", "Si -1.914 1.912 15.961", "Si -1.913 3.837 17.321", "Si 0.317 7.688 7.872", "Si -0.027 9.613 9.159", "Si 1.900 5.764 10.519", "Si 1.938 7.688 11.879", "Si -3.836 7.688 13.239", "Si -3.838 9.612 14.600", "Si -1.914 5.762 15.961", "Si -1.913 7.687 17.322", "H -2.058 3.840 7.670", "H -4.098 3.837 6.500", "H -4.095 7.688 6.501", "H -2.058 7.689 7.674", "H -5.907 3.838 7.671", "H 3.602 7.690 6.502", "H -0.246 3.837 6.502", "H 1.794 3.838 7.672", "H 1.790 7.686 7.668", "H -0.251 7.690 6.500", "Si 0.012 7.686 18.684", "Si 0.012 9.612 20.044", "Si 1.936 5.760 21.405", "Si 1.936 7.684 22.766", "Si -3.835 7.686 24.127", "Si -3.837 9.610 25.489", "Si -1.905 5.751 26.850", "Si -1.908 7.671 28.208", "Si 0.021 3.839 29.586", "Si -3.837 3.837 18.683", "Si -3.837 5.761 20.044", "Si -1.913 1.911 21.406", "Si -1.912 3.836 22.767", "Si -3.840 11.534 24.127", "Si 0.008 1.909 25.487", "Si -1.916 9.605 26.854", "Si -5.755 3.841 28.201", "Si 0.012 7.683 29.579", "Si -3.838 7.686 18.683", "Si -3.838 9.611 20.044", "Si -1.913 5.761 21.406", "Si -1.911 7.687 22.766", "Si 0.015 3.834 24.127", "Si 0.018 5.758 25.489", "Si -5.761 5.760 26.838", "Si -5.768 7.680 28.202", "Si -3.844 3.828 29.583", "Si -3.838 11.536 18.683", "Si 0.012 1.912 20.044", "Si -1.912 9.611 21.405", "Si -5.764 3.837 22.766", "Si 0.012 7.685 24.130", "Si 0.008 9.612 25.489", "Si 1.941 5.765 26.854", "Si 1.934 7.698 28.210", "Si -3.843 7.651 29.551", "Si 0.011 3.836 18.683", "Si 0.012 5.761 20.044", "Si -5.762 5.761 21.404", "Si -5.760 7.684 22.766", "Si -3.839 3.836 24.126", "Si -3.831 5.761 25.487", "Si -1.919 1.918 26.850", "Si -1.911 3.834 28.227", "Si -7.679 3.871 29.552", "Si 0.011 5.763 30.950", "Si -5.757 5.755 32.384", "Si -5.655 7.774 33.661", "Si -3.944 3.662 35.020", "Si -4.582 5.644 36.228", "Si 0.014 9.603 30.949", "Si 1.999 5.780 32.226", "Si 2.007 7.657 33.621", "Si -3.801 7.712 35.158", "Si -3.839 9.612 36.748", "Si -3.857 5.744 30.957", "Si -1.898 1.907 32.310", "Si -1.922 3.835 33.662", "Si 3.833 7.658 35.160", "Si 0.685 2.072 36.230", "Si -3.834 9.611 30.833", "Si -1.931 5.760 32.307", "Si -1.978 7.708 33.617", "Si 0.112 4.029 34.951", "Si -0.353 5.997 36.362", "Si 0.034 1.926 30.965", "Si -1.970 9.592 32.232", "Si -5.851 3.742 33.677", "Si 0.014 7.683 34.804", "Si 0.394 9.356 36.374", "Ti -2.752 6.849 37.665", "Ti -5.762 5.777 38.760", "Si 1.625 6.012 37.725", "Si -0.051 3.373 38.125", "Si -2.544 2.439 38.929", "Si -1.269 5.300 38.936", "Ti -4.808 2.893 40.024", "Ti -3.836 9.631 41.186", "Si -0.351 2.052 40.127", "Si 2.253 7.442 40.070", "Si -0.561 6.504 41.273", "Si 0.587 8.920 41.274", "Ti -2.869 6.760 42.425", "Si 1.619 6.043 42.448", "Si 0.325 3.584 42.434", "Ti -1.080 0.867 37.678", "Ti 0.019 7.718 38.804", "Si -3.754 4.366 38.090", "Si -1.603 9.394 37.723", "Si -4.512 8.205 38.916", "Si -3.165 11.054 38.918", "Ti 0.992 4.835 40.039", "Ti -1.911 3.861 41.201", "Si -2.228 7.977 40.060", "Si -3.476 5.657 40.122", "Si -6.337 4.548 41.267", "Si -5.185 7.016 41.266", "Ti -0.953 0.960 42.428", "Si -4.145 4.136 42.434", "Si -1.593 9.377 42.445", "Ti -1.884 3.823 36.472", "Ti -5.761 5.784 43.600", "Si -2.524 2.618 43.611", "Si -1.297 5.104 43.611", "Ti -4.798 2.901 44.789", "Ti -3.836 9.634 45.983", "Si -0.323 2.212 44.799", "Si 2.271 7.431 44.808", "Si -0.603 6.457 45.992", "Si 0.631 8.962 45.993", "Ti -2.872 6.744 47.177", "Ti -5.760 5.784 48.353", "Si 1.600 6.068 47.183", "Si 0.354 3.576 47.178", "Si -2.526 2.635 48.361", "Si -1.295 5.084 48.361", "Ti -4.799 2.898 49.555", "Ti -3.835 9.633 50.735", "Si -0.326 2.189 49.562", "Si 2.277 7.450 49.563", "Si -0.602 6.476 50.767", "Si 0.631 8.942 50.768", "Ti -2.873 6.745 51.897", "Ti -5.760 5.783 53.086", "Si 1.596 6.060 51.897", "Si 0.357 3.582 51.898", "Si -2.529 2.619 53.086", "Si -1.290 5.097 53.085", "Ti 0.013 7.712 43.602", "Si -4.449 8.388 43.618", "Si -3.224 10.879 43.618", "Ti 0.976 4.818 44.790", "Ti -1.911 3.860 45.987", "Si -2.244 7.988 44.808", "Si -3.498 5.507 44.798", "Si -6.380 4.536 45.990", "Si -5.141 7.033 45.989", "Ti -0.950 0.975 47.177", "Ti 0.014 7.709 48.352", "Si -4.176 4.143 47.178", "Si -1.573 9.350 47.183", "Si -4.449 8.405 48.363", "Si -3.222 10.862 48.363", "Ti 0.977 4.819 49.555", "Ti -1.911 3.859 50.736", "Si -2.249 7.967 49.563", "Si -3.495 5.529 49.562", "Si -6.375 4.555 50.769", "Si -5.145 7.012 50.770", "Ti -0.948 0.971 51.897", "Ti 0.014 7.708 53.086", "Si -4.179 4.135 51.897", "Si -1.568 9.356 51.898", "Si -4.454 8.393 53.086", "Si -3.215 10.872 53.085"], "doped": ["Si -3.531 3.839 7.670", "Si -3.879 5.763 8.956", "Si -1.953 1.890 10.319", "Si -1.931 3.809 11.681", "Si -3.859 11.490 13.043", "Si -0.024 1.860 14.406", "Si -1.953 9.540 15.770", "Si -5.814 3.760 17.133", "Si -3.531 7.689 7.672", "Si -3.879 9.614 8.957", "Si -1.953 5.739 10.318", "Si -1.931 7.659 11.680", "Si -0.010 3.791 13.043", "Si -0.024 5.709 14.406", "Si -5.802 5.691 15.770", "Si -5.814 7.609 17.133", "Si -7.380 3.839 7.672", "Si -0.028 1.913 8.958", "Si -1.952 9.590 10.318", "Si -5.780 3.808 11.681", "Si -0.010 7.640 13.043", "Si -0.024 9.559 14.407", "Si 1.897 5.690 15.770", "Si 1.886 7.609 17.133", "Si 0.321 3.838 7.672", "Si -0.029 5.763 8.956", "Si -5.802 5.739 10.319", "Si -5.780 7.659 11.681", "Si -3.859 3.791 13.044", "Si -3.874 5.710 14.406", "Si -1.953 1.841 15.770", "Si -1.964 3.760 17.132", "Si 0.317 7.688 7.669", "Si -0.027 9.613 8.956", "Si 1.896 5.740 10.319", "Si 1.919 7.659 11.681", "Si -3.859 7.640 13.043", "Si -3.873 9.559 14.407", "Si -1.953 5.691 15.769", "Si -1.964 7.609 17.133", "H -2.058 3.840 7.467", "H -4.098 3.837 6.297", "H -4.095 7.688 6.298", "H -2.058 7.689 7.471", "H -5.907 3.838 7.468", "H 3.602 7.690 6.299", "H -0.246 3.837 6.299", "H 1.794 3.838 7.469", "H 1.790 7.686 7.465", "H -0.251 7.690 6.297", "Si -0.043 7.590 18.496", "Si -0.054 9.510 19.858", "Si 1.866 5.640 21.225", "Si 1.852 7.560 22.587", "Si -3.921 7.542 23.950", "Si -3.942 9.463 25.310", "Si -2.009 5.579 26.685", "Si -2.035 7.512 28.027", "Si -0.098 3.633 29.427", "Si -3.893 3.741 18.495", "Si -3.904 5.659 19.859", "Si -1.985 1.791 21.223", "Si -1.995 3.709 22.587", "Si -3.925 11.391 23.946", "Si -0.083 1.756 25.313", "Si -2.024 9.447 26.671", "Si -5.865 3.672 28.032", "Si -0.131 7.504 29.402", "Si -3.893 7.591 18.497", "Si -3.905 9.509 19.860", "Si -1.984 5.641 21.224", "Si -1.994 7.561 22.585", "Si -0.073 3.688 23.951", "Si -0.087 5.606 25.315", "Si -5.856 5.599 26.672", "Si -5.879 7.513 28.045", "Si -3.946 3.608 29.404", "Si -3.893 11.440 18.496", "Si -0.055 1.810 19.860", "Si -1.982 9.491 21.221", "Si -5.844 3.709 22.585", "Si -0.076 7.540 23.952", "Si -0.090 9.461 25.313", "Si 1.832 5.593 26.680", "Si 1.812 7.512 28.044", "Si -3.954 7.482 29.398", "Si -0.043 3.741 18.496", "Si -0.055 5.659 19.860", "Si -5.833 5.641 21.222", "Si -5.844 7.557 22.588", "Si -3.925 3.692 23.950", "Si -3.927 5.611 25.313", "Si -2.015 1.735 26.671", "Si -2.015 3.637 28.049", "Si -7.798 3.676 29.381", "Si -0.167 5.577 30.755", "Si -5.851 5.432 32.144", "Si -5.837 7.510 33.202", "Si -4.062 3.543 35.253", "Si -5.043 5.677 36.077", "Si -0.123 9.394 30.810", "Si 1.826 5.629 31.981", "Si 1.839 7.436 33.479", "Si -4.228 7.644 34.838", "Si -3.882 9.853 36.889", "Si -3.960 5.527 30.746", "Si -2.050 1.711 32.191", "Si -2.171 3.641 33.574", "Si 3.691 7.482 34.986", "Si 0.341 1.922 35.974", "Si -3.924 9.440 30.705", "Si -2.090 5.538 32.165", "Si -2.178 7.453 33.522", "Si -0.028 3.727 34.481", "Si 0.003 5.467 36.022", "Si -0.113 1.706 30.813", "Si -2.072 9.389 32.169", "Si -5.880 3.532 33.648", "Si -0.134 7.427 34.718", "Si 0.408 9.047 36.335", "La -2.453 7.026 36.939", "Ti -5.669 5.843 38.792", "Si 1.501 6.056 37.761", "Si 0.390 3.651 37.914", "Si -2.405 2.627 38.913", "Si -1.234 5.162 38.895", "Ti -4.746 3.041 39.981", "Ti -3.802 9.699 41.172", "Si -0.255 2.242 40.063", "Si 2.262 7.528 40.122", "Si -0.547 6.575 41.228", "Si 0.639 9.048 41.265", "Ti -2.826 6.833 42.389", "Si 1.637 6.122 42.434", "Si 0.379 3.661 42.424", "Ti -1.164 0.837 37.631", "Ti 0.097 7.928 38.861", "Si -3.828 4.329 37.745", "Si -1.492 9.760 37.732", "Si -4.464 8.270 38.912", "Si -3.191 11.201 38.974", "Ti 1.032 4.912 40.065", "Ti -1.865 3.945 41.204", "Si -2.152 8.144 40.024", "Si -3.449 5.600 40.065", "Si -6.305 4.650 41.265", "Si -5.123 7.072 41.240", "Ti -0.911 1.050 42.417", "Si -4.110 4.216 42.426", "Si -1.560 9.440 42.429", "Ti -1.704 3.562 36.466", "Ti -5.729 5.850 43.597", "Si -2.489 2.688 43.611", "Si -1.266 5.175 43.605", "Ti -4.768 2.960 44.781", "Ti -3.818 9.688 45.974", "Si -0.294 2.276 44.793", "Si 2.298 7.492 44.793", "Si -0.583 6.515 45.978", "Si 0.658 9.015 45.986", "Ti -2.851 6.791 47.168", "Ti -5.750 5.824 48.349", "Si 1.617 6.113 47.175", "Si 0.373 3.621 47.167", "Si -2.511 2.673 48.354", "Si -1.283 5.122 48.355", "Ti -4.786 2.921 49.550", "Ti -3.831 9.657 50.731", "Si -0.316 2.219 49.561", "Si 2.286 7.476 49.556", "Si -0.596 6.497 50.763", "Si 0.638 8.962 50.770", "Ti -2.873 6.745 51.897", "Ti -5.760 5.783 53.086", "Si 1.596 6.060 51.897", "Si 0.357 3.582 51.898", "Si -2.529 2.619 53.086", "Si -1.290 5.097 53.085", "Ti 0.043 7.793 43.596", "Si -4.415 8.456 43.602", "Si -3.192 10.950 43.605", "Ti 1.009 4.878 44.786", "Ti -1.891 3.917 45.978", "Si -2.217 8.056 44.789", "Si -3.467 5.570 44.785", "Si -6.359 4.586 45.979", "Si -5.116 7.083 45.982", "Ti -0.927 1.016 47.172", "Ti 0.023 7.748 48.347", "Si -4.158 4.188 47.171", "Si -1.553 9.397 47.168", "Si -4.434 8.445 48.356", "Si -3.206 10.898 48.357", "Ti 0.988 4.844 49.551", "Ti -1.907 3.884 50.730", "Si -2.239 7.993 49.561", "Si -3.488 5.552 49.554", "Si -6.371 4.571 50.764", "Si -5.138 7.031 50.770", "Ti -0.948 0.971 51.897", "Ti 0.014 7.708 53.086", "Si -4.179 4.135 51.897", "Si -1.568 9.356 51.898", "Si -4.454 8.393 53.086", "Si -3.215 10.872 53.085"]}, "notes_on_the_results": {"warnings": ["In r²SCAN the segregation energy from C54-TiSi₂ changes by +0.69 eV at the lower density, so the main value isn't a lone dopant's.", "With spin, a site in the interior of Si kept a moment, but the metal turned magnetic too. It is given without spin, and so lies somewhat too high."]}, "run_times": ["r²SCAN relaxation in our DFT code, 38 runs (205 to 206 atoms): 282 to 1,077 s each on 16 vCPUs (AMD EPYC).", "search of the dopant's sites with the learned potential PET-MAD (205 atoms): 759 s on 16 vCPUs (Intel Xeon).", "r²SCAN single point in our DFT code, 16 runs (2 to 205 atoms): 3 to 607 s each on 16 vCPUs (AMD EPYC).", "run in our DFT code that needed a larger machine, 2 runs (205 atoms): 404 to 772 s each on 16 vCPUs (AMD EPYC).", "r²SCAN single point in our DFT code, 5 runs (205 to 410 atoms): 261 to 588 s each on 32 vCPUs (AMD EPYC).", "HSE06 single point in our DFT code, 6 runs (205 atoms): 198 to 488 s each on 32 vCPUs (AMD EPYC).", "r²SCAN relaxation in our DFT code, 3 runs (410 atoms): 339 to 534 s each on 32 vCPUs (AMD EPYC).", "r²SCAN band edges of a bulk crystal in our DFT code, 2 runs (2 atoms): 5 s each on 16 vCPUs (AMD EPYC).", "HSE06 band edges of a bulk crystal in our DFT code (2 atoms): 7 s on 16 vCPUs (AMD EPYC)."]}